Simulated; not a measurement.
{"formula": "RbFeCl3·2H2O", "space_group": "Pcca", "property": "band gap", "method": {"name": "HSE06, without phonons or spin–orbit coupling", "program": "dft", "known_error": "In our tests on 44 magnetic insulators of 3d metals, HSE06 missed the measured gap, mostly an edge of absorption, by 0.7 eV on average, and was usually too wide."}, "notes": ["Excitations within a partly filled d shell can absorb light far below this gap.", "The remaining notes are on the crystal's structure and ground state.", "r²SCAN+U can choose the wrong magnetic order, or give one to a crystal that really has none."], "values": {"band_gap_eV": 4.06, "gap_type": "direct", "valence_top_at": "Γ", "conduction_bottom_at": "Γ", "least_direct_gap_eV": 4.06, "sizes_of_the_largest_moments_within_atomic_spheres_μB": {"Fe": 3.48}}, "measured": ["Measured on RbFeCl3(H2O)2 (phase not stated): ordered moment 3.9 μB (for Fe, neutron diffraction)."], "structure": {"cell": {"a": 8.923, "b": 6.907, "c": 11.308}, "sites": [["Rb", "4d", 0.25, 0, 0.1517], ["Fe", "4c", 0, 0.4693, 0.25], ["O", "8f", 0.0717, 0.3146, 0.8691], ["H", "8f", 0.0227, 0.3041, 0.9462], ["H", "8f", 0.1791, 0.299, 0.8835], ["Cl", "4e", 0.25, 0.5, 0.1486], ["Cl", "8f", 0.0869, 0.2129, 0.3904]], "relaxed_in": "r²SCAN+U (U = 2.5 eV on Fe)", "starting_structure": "a measured one, of the deuterated compound, from the Crystallography Open Database"}, "ground_state": {"method": "r²SCAN+U", "program": "dft", "energy_above_hull_meV_per_atom": 0, "band_gap_eV": 3.38, "magnetic_order": "antiferromagnetic"}, "run_times": {"this_property": ["HSE06 single point with band energies (44 atoms, 12 k-points, bands at 7 k-points, spin-polarised): 2.4 min on 32 vCPUs (AMD EPYC)."]}}